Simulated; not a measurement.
{"formula": "HfPd9Zn2", "space_group": "P4/mmm", "property": "orbital make-up of the electronic states", "method": {"name": "r²SCAN, with Löwdin's projections of the states", "program": "our DFT code", "known_error": "In our tests on 61 crystals, our DFT code and VASP agreed within 0.05 eV on a centre and 1 point on a share nine times in ten, but another choice of orbitals often changes a share by 10 to 60% of itself, and typically moves a centre by 0.1 eV, or by 0.3 for an early metal's d and 0.7 for a metal's p."}, "notes": ["Our DFT code projects the states on free atoms' orbitals, made orthogonal by Löwdin's method, and our own script averages over energy, so counts and shares are approximate.", "A shell's centre is the mean energy of the middle 80% of its filled states, over all its element's atoms, and its marks are the means around their 10% and 90% points. Its count includes its share of the bonds, so a formally empty shell has one too.", "In our tests against measurement (in arXiv:1505.05245 and arXiv:2007.11150), r²SCAN put the d states of Zn and Cd 1.6 to 3.2 eV too high.", "Energies are from the Fermi level, and states are counted down to −12 eV, or −17 for Hf 5d and Zn 3d. A shell may have gaps between its marks, so its centre is a mean and needn't be a level. Weight in a distant band can pull a mark far out, and the centre too.", "Densities of states are of both spins, and are converged to about 5%, except beside narrow peaks and in dips. Those at the Fermi level are averaged over about 0.1 eV, so beside a steep edge they take in its tail.", "The rest of the states lies in shells that aren't named, such as most elements' outer s, or in no orbital, as between the atoms. Most metals' empty p shells aren't projected on, so their neighbours' counts and shares take in part of that weight.", "These states are calculated without spin–orbit coupling, which would split Hf 5d."], "structure": {"cell": {"a": 3.926, "c": 11.674}, "sites": [["Hf", "1a", 0, 0, 0], ["Pd", "1c", 0.5, 0.5, 0], ["Pd", "2e", 0, 0.5, 0.5], ["Pd", "2h", 0.5, 0.5, 0.334], ["Pd", "4i", 0, 0.5, 0.1707], ["Zn", "2g", 0, 0, 0.3406]], "relaxed_in": "r²SCAN", "starting_structure": "a calculated one from the Alexandria database"}, "values": {"filled_shells": {"Hf 5d": {"electrons_per_atom": 2.7, "centre_eV": -3.11, "lower_mark_eV": -5.0, "upper_mark_eV": -0.6}, "Pd 4d": {"electrons_per_atom": 9.4, "centre_eV": -2.7, "lower_mark_eV": -4.7, "upper_mark_eV": -0.8}, "Zn 3d": {"electrons_per_atom": 10.0, "centre_eV": -6.86, "lower_mark_eV": -7.0, "upper_mark_eV": -6.3}}, "states_at_the_fermi_level_per_eV_per_atom": 0.83, "mean_states_per_eV_per_atom_in_ranges_from_the_fermi_level": {"−1.5 to 0 eV": 1.24, "−0.3 to 0 eV": 1.11, "0 to 0.3 eV": 0.54, "0 to 1.5 eV": 0.23}, "shares_at_the_fermi_level_percent": {"Pd 4d": 78, "Hf 5d": 5, "the rest": 17}, "states_at_the_fermi_level_per_eV_per_atom_of_its_element": {"Hf 5d": 0.47, "Pd 4d": 0.87, "Zn 3d": 0.014}}, "ground_state": {"method": "r²SCAN", "program": "our DFT code", "energy_above_hull_meV_per_atom": 44, "magnetic_order": "none"}, "notes_on_the_results": {"notes": ["Within 1.5 eV of the Fermi level the density of states, per eV and atom and averaged over about 0.1 eV, is highest (2.05) at the lower end of that range. Within 1.5 eV of the Fermi level it is lowest (0.093) at +1.25 eV."]}, "run_times": {"this_property": ["Our DFT code, r²SCAN single point with density of states (12 atoms, 243 k-points, 1,734-point k-mesh for the density of states): 32 s on 16 vCPUs (Intel Xeon)."]}}